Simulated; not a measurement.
{"formula": "Na2LiAuSe2", "space_group": "Ibam", "property": "relaxed structure and formation energy", "method": {"name": "r²SCAN", "program": "dft", "known_error": "On compounds other than oxides and halides in our tests, it missed measured formation enthalpies by 0.06 eV per atom and volumes by 1.6% on average. Its competing phases and elements may have used any of our builds. Put on one zero, their energies agreed within 0.13 meV per atom in nine of ten, but about one magnetic run in fifty ended in another state."}, "notes": ["A learned potential took the relaxation's first steps, and DFT finished it. No distortion of lower symmetry was looked for, except any that an order of spins or orbitals brings, so the crystal may be unstable against one.", "The values with spin–orbit coupling rest on a further run, with no atom moved. All the others leave it out.", "The hull is built from a list of measured and predicted phases of these elements, in the same method. Most of those were relaxed by a learned potential and then loosely by DFT, which in a few left the potential's cell as it was.", "In our tests the cohesive energies of 22 transition metals missed by 0.4 eV per atom on average, and a compound carries its elements' errors in proportion.", "The formation energy is relative to bcc Na, bcc Li, fcc Au and trigonal Se.", "Our list of phases has no other structure of this formula, so none was compared.", "The gap in r²SCAN is typically 20 to 30% too narrow, by our tests."], "structure": {"cell": {"a": 6.593, "b": 12.074, "c": 7.092}, "sites": [["Na", "8g", 0, 0.2827, 0.25], ["Li", "4a", 0, 0, 0.25], ["Au", "4d", 0.5, 0, 0], ["Se", "8j", 0.2025, 0.1218, 0]], "relaxed_in": "r²SCAN", "before_relaxation": {"source": "a calculated one, made by putting other elements into a structure from the Materials Project or the Crystallography Open Database and relaxing it with the learned potential PET-OMat", "space_group": "Ibam", "cell": {"a": 6.567, "b": 12.245, "c": 7.23}, "sites": [["Na", "8g", 0, 0.2841, 0.25], ["Li", "4a", 0, 0, 0.25], ["Au", "4d", 0.5, 0, 0], ["Se", "8j", 0.1993, 0.1212, 0]]}}, "values": {"formation_energy_eV_per_atom": -1.034, "energy_above_hull_meV_per_atom": 24, "cohesive_energy_eV_per_atom": 3.07, "band_gap_eV": 2.55, "gap_is_direct": false, "least_direct_gap_eV": 2.98, "density_g_per_cm3": 4.8, "volume_Å3_per_atom": 23.52, "magnetic_order": "none", "formation_energy_with_spin_orbit_eV_per_atom": -1.026, "band_gap_with_spin_orbit_eV": 2.47, "least_direct_gap_with_spin_orbit_eV": 2.86, "dimensions_of_bonding": 3, "is_polar": false, "nearest_neighbours_Å": {"Au–Se": 2.45, "Li–Se": 2.66, "Na–Se": 2.88}, "neighbours": {"Na": "4 Se (2 at 2.88 and 2 at 2.95 Å) and 2 Au at 3.17 Å [NaSe₄, with angles of 98, 102, 109 and 133°]", "Li": "4 Se at 2.66 Å [LiSe₄ tetrahedron, angles 97 to 120°]", "Au": "2 Se at 2.45 Å (180° apart) and 4 Na at 3.17 Å", "Se": "1 Au at 2.45 Å, 2 Li at 2.66 Å and 4 Na (2 at 2.88 and 2 at 2.95 Å)"}, "shortest_distances_of_other_pairs_Å": {"Na–Na": 3.39, "Na–Li": 3.41, "Li–Li": 3.55, "Au–Au": 3.55, "Li–Au": 3.74}, "lowest_mixture_of_other_formulas": [{"formula": "Na3AuSe2", "space_group": "R-3c", "share_of_atoms": 0.5, "formation_energy_eV_per_atom": -1.035, "structure_is_by_analogy": true}, {"formula": "Li2Se", "space_group": "Fm-3m", "share_of_atoms": 0.25, "formation_energy_eV_per_atom": -1.429, "structure_is_from": "the Materials Project"}, {"formula": "NaAuSe", "space_group": "Pnma", "share_of_atoms": 0.25, "formation_energy_eV_per_atom": -0.735, "structure_is_from": "OQMD"}], "energy_above_that_mixture_meV_per_atom": 24}, "notes_on_the_results": {"notes": ["Through its 4 Se, Na shares edges with 4 Na and 1 Li, and corners with 4 Na (Na–Se–Na 114°) and 6 Li. Through its 4 Se, Li shares edges with 2 Na and 2 Li, and corners with 12 Na. That count leaves out Au.", "No moments survive from a start with parallel spins.", "The band gap is indirect, from the zone-boundary point k = (0.5, 0.5, 0) to Γ. The least direct gap lies at a point near k = (0, 0.17, 0). Here k is in the reciprocal axes of the conventional cell."]}, "run_times": {"relaxation_and_ground_state": ["r²SCAN single point, 3 runs (12 atoms): from 10 s (3×3×3 k-mesh) to 25 s (147 k-points) on 4 vCPUs (Intel Xeon), summing to 52 s.", "r²SCAN relaxation (12 atoms, 32 k-points, 4 steps): 21 s on 4 vCPUs (Intel Xeon).", "r²SCAN single point with band energies (12 atoms, 32 k-points, bands at 66 k-points): 10 s on 16 vCPUs (Intel Xeon).", "r²SCAN single point with band energies, 2 runs (12 atoms, 32 k-points): 9 s (bands at 8 k-points) and 30 s (bands at 42 k-points) on 4 vCPUs (Intel Xeon).", "r²SCAN+SOC single point with band energies (12 atoms, 3×3×3 k-mesh, bands at 10 k-points): 13 s on 16 vCPUs (Intel Xeon).", "Together these used 14 vCPU-minutes."]}}